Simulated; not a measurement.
{"material": "Pd(001) on MgSiN₂(010) (β-NaFeO₂ structure)", "family": "metal films on covalent crystals", "design": {"metal": "Pd(001)", "substrate": "MgSiN2(010)"}, "interface": "Pd(001) on MgSiN₂(010) (β-NaFeO₂ structure)", "metal_structure": "fcc", "model": "A clean film on a clean face, at 0 K. It is strained to a common cell with at least six of its atoms to a layer, and never to a smaller one or a multiple of that, even where the two lattices match, so it usually meets the face at many different sites. The work of adhesion is the work to part them, or twice the metal's surface energy if that is less. The contact angle follows from it by the Young–Dupré equation.", "method": "r²SCAN+rVV10 with PAW at 450 eV, in the DFT code. The learned potential PET-MAD searched for the face's reconstruction and the film's placing, and DFT relaxed the lowest that it found, with the ceramic's lower half held and the film's outer layers rigid. There is no dipole correction. Each material's crystal and surface energy, and an insulator's band edges, were calculated once beforehand, and aren't among this design's timed runs.", "check_against_measurements": {"summary": "This method failed its check. The work of adhesion was compared with published wetting, mostly read at second hand. Nearly all is of liquid drops, whose works were divided by 0.78, the median ratio of the liquids' measured tensions to the calculated surface energies. On 27 pairs, changes were 0.65 J/m² off, where 0.45 was allowed and predicting none gives 0.61, and the values were 0.7 J/m² too high on average, perhaps because the measured faces were oxidised. Changes of metal on one crystal were 0.44 off, against 0.70, and changes of crystal 0.92, against 0.36. The angle was not scored, and the height and the barrier are unchecked. Only six of the listed crystals were compared, and no film of Sb, Bi or a compound.", "properties": {}}, "known_limit": "The work to part is the strained film's, while the metal's surface energy is the unstrained one. The contact angle, the cap on the work of adhesion and any interface energy therefore mix the two, and may be biased where the strain changes the film's area by over 5%, as it does in this cell. The size of that bias wasn't calculated.", "work_of_adhesion_J_per_m2": 2.05, "work_to_part_J_per_m2": 2.05, "work_to_part_before_sides_relax_J_per_m2": 2.95, "work_to_part_by_PET_MAD_J_per_m2": 1.56, "given_back_as_sides_relax_J_per_m2": {"film": 0.23, "ceramic": 0.67}, "contact_angle_degrees": 91, "metal_surface_energy_J_per_m2": 2.1, "ceramic_surface_energy_mean_of_both_faces_J_per_m2": 2.35, "first_layer_above_highest_ceramic_atom_angstrom": 1.59, "first_layer_to_nearest_ceramic_atom": {"Pd–N": {"least_angstrom": 2.03, "mean_angstrom": 2.4, "film_atoms": 13, "film_atoms_near_the_least": 10, "near_means_within_angstrom": 0.35}, "Pd–Si": {"least_angstrom": 2.32, "mean_angstrom": 2.82, "film_atoms": 13, "film_atoms_near_the_least": 6, "near_means_within_angstrom": 0.35}, "Pd–Mg": {"least_angstrom": 2.48, "mean_angstrom": 2.86, "film_atoms": 13, "film_atoms_near_the_least": 7, "near_means_within_angstrom": 0.35}}, "in_the_top_angstrom_of_a_cell_of_the_bare_face": "2 N, 1 Mg and 1 Si", "area_angstrom2": 104.8, "film_principal_strains": [0.0609, 0.0036], "angle_as_laid_between_film_shortest_in_plane_bond_and_face_shortest_repeat_degrees": 35.2, "k_mesh": [3, 3, 1], "electron_barrier_with_HSE06_edges_eV": 3.36, "ceramic_HSE06_gap_on_its_mesh_eV": 5.58, "barrier_range_over_the_middle_atoms_eV": 0.3, "barrier_definition": "The bulk's HSE06 conduction edge, lined up on the electrostatic potential at the slab's middle atoms, less the slab's r²SCAN+rVV10 Fermi level. The range is the span of those atoms' line-ups. That span is between single sites of a thin, relaxed slab, and isn't the mean's error. In 173 test designs the innermost atoms alone moved the mean by at most about 0.25 eV.", "bulk_HSE06_and_r2SCAN_edges_seconds_on_16_CPUs": 57, "crystals": ["MgSiN₂ is indexed in Pna21, with a = 5.263 Å, b = 6.444 Å, c = 4.979 Å, as DFT relaxed it. It started from the Materials Project's entry mp-3677, which PET-MAD relaxed first."], "structure_relaxed_by_PET_MAD": {"cell_angstrom": [[9.957, 0.0, 0.0], [0.0, 10.526, 0.0], [0.0, 0.0, 30.176]], "elements": ["N", "N", "N", "N", "Si", "Si", "Si", "Si", "Mg", "Mg", "Mg", "Mg", "N", "N", "N", "N", "N", "N", "N", "N", "Mg", "Mg", "Mg", "Mg", "Si", "Si", "Si", "Si", "N", "N", "N", "N", "N", "N", "N", "N", "Si", "Si", "Si", "Si", "Mg", "Mg", "Mg", "Mg", "N", "N", "N", "N", "N", "N", "N", "N", "Mg", "Mg", "Mg", "Mg", "Si", "Si", "Si", "Si", "N", "N", "N", "N", "N", "N", "N", "N", "Si", "Si", "Si", "Si", "Mg", "Mg", "Mg", "Mg", "N", "N", "N", "N", "N", "N", "N", "N", "Mg", "Mg", "Mg", "Mg", "Si", "Si", "Si", "Si", "N", "N", "N", "N", "N", "N", "N", "N", "Si", "Si", "Si", "Si", "Mg", "Mg", "Mg", "Mg", "N", "N", "N", "N", "N", "N", "N", "N", "Mg", "Mg", "Mg", "Mg", "Si", "Si", "Si", "Si", "N", "N", "N", "N", "Pd", "Pd", "Pd", "Pd", "Pd", "Pd", "Pd", "Pd", "Pd", "Pd", "Pd", "Pd", "Pd", "Pd", "Pd", "Pd", "Pd", "Pd", "Pd", "Pd", "Pd", "Pd", "Pd", "Pd", "Pd", "Pd", "Pd", "Pd", "Pd", "Pd", "Pd", "Pd", "Pd", "Pd", "Pd", "Pd", "Pd", "Pd", "Pd", "Pd", "Pd", "Pd", "Pd", "Pd", "Pd", "Pd", "Pd", "Pd", "Pd", "Pd", "Pd", "Pd"], "positions_angstrom": [[2.018, 3.154, 5.5], [2.018, 8.417, 5.5], [6.996, 3.154, 5.5], [6.996, 8.417, 5.5], [2.571, 4.611, 5.992], [2.571, 9.874, 5.992], [7.55, 4.611, 5.992], [7.55, 9.874, 5.992], [4.971, 3.083, 5.652], [4.971, 8.346, 5.652], [9.95, 3.083, 5.652], [9.95, 8.346, 5.652], [4.196, 4.98, 5.897], [4.196, 10.244, 5.897], [9.175, 4.98, 5.897], [9.175, 10.244, 5.897], [1.711, 0.272, 7.119], [1.711, 5.535, 7.119], [6.69, 0.272, 7.119], [6.69, 5.535, 7.119], [2.439, 2.146, 7.232], [2.439, 7.409, 7.232], [7.418, 2.146, 7.232], [7.418, 7.409, 7.232], [9.936, 0.374, 7.292], [9.936, 5.637, 7.292], [4.957, 0.374, 7.292], [4.957, 5.637, 7.292], [4.533, 2.058, 7.475], [4.533, 7.321, 7.475], [9.512, 2.058, 7.475], [9.512, 7.321, 7.475], [4.533, 4.689, 8.716], [4.533, 9.952, 8.716], [9.511, 4.689, 8.716], [9.511, 9.952, 8.716], [0.003, 2.996, 8.892], [0.003, 8.259, 8.892], [4.982, 2.996, 8.892], [4.982, 8.259, 8.892], [2.423, 4.809, 8.953], [2.423, 10.072, 8.953], [7.402, 4.809, 8.953], [7.402, 10.072, 8.953], [1.733, 2.875, 9.087], [1.733, 8.138, 9.087], [6.712, 2.875, 9.087], [6.712, 8.138, 9.087], [4.22, 2.374, 10.322], [4.22, 7.638, 10.322], [9.198, 2.374, 10.322], [9.198, 7.638, 10.322], [4.919, 0.445, 10.502], [4.919, 5.708, 10.502], [9.898, 0.445, 10.502], [9.898, 5.708, 10.502], [2.49, 2.261, 10.52], [2.49, 7.524, 10.52], [7.469, 2.261, 10.52], [7.469, 7.524, 10.52], [2.043, 0.573, 10.713], [2.043, 5.836, 10.713], [7.022, 0.573, 10.713], [7.022, 5.836, 10.713], [2.051, 3.202, 11.931], [2.056, 8.467, 11.937], [7.016, 3.207, 11.929], [7.022, 8.471, 11.936], [2.485, 4.887, 12.136], [2.486, 10.165, 12.12], [7.473, 4.888, 12.14], [7.471, 10.164, 12.129], [4.913, 3.087, 12.145], [4.915, 8.349, 12.151], [9.89, 3.058, 12.147], [9.891, 8.329, 12.142], [4.214, 5.026, 12.353], [4.213, 10.297, 12.315], [9.2, 4.983, 12.327], [9.196, 10.268, 12.299], [1.701, 0.283, 13.518], [1.716, 5.471, 13.577], [6.718, 0.283, 13.549], [6.734, 5.487, 13.593], [2.418, 2.199, 13.734], [2.456, 7.391, 13.694], [7.379, 2.232, 13.763], [7.397, 7.442, 13.74], [-0.032, 0.37, 13.734], [-0.024, 5.578, 13.78], [4.996, 0.41, 13.725], [5.014, 5.625, 13.78], [4.553, 2.098, 13.963], [4.567, 7.319, 13.976], [9.482, 2.054, 13.944], [9.492, 7.273, 13.918], [4.604, 4.709, 15.219], [4.552, 9.971, 15.094], [9.464, 4.652, 15.221], [9.452, 9.908, 15.097], [9.893, 2.951, 15.398], [9.955, 8.256, 15.272], [4.988, 3.009, 15.427], [5.004, 8.321, 15.356], [2.506, 4.76, 15.367], [2.462, 10.025, 15.222], [7.373, 4.828, 15.556], [7.347, 10.108, 15.42], [1.66, 2.915, 15.568], [1.718, 8.176, 15.446], [6.7, 2.857, 15.674], [6.725, 8.159, 15.592], [4.123, 2.324, 16.731], [4.152, 7.831, 16.772], [9.147, 2.089, 16.729], [9.299, 7.627, 16.743], [4.55, 0.298, 16.97], [4.775, 5.84, 17.022], [9.959, 0.112, 16.966], [10.092, 5.68, 16.982], [2.436, 2.124, 16.851], [2.447, 7.539, 16.862], [7.45, 2.043, 17.008], [7.591, 7.583, 16.981], [2.06, 0.47, 16.929], [2.205, 5.855, 17.016], [6.816, 0.439, 17.265], [7.065, 5.957, 17.33], [17.074, 3.037, 19.075], [11.071, 3.922, 18.899], [8.438, 5.294, 18.875], [14.868, 4.667, 19.283], [12.575, 6.196, 19.04], [10.52, 8.111, 18.571], [7.933, 9.549, 18.608], [16.296, 7.168, 19.019], [14.068, 8.733, 18.784], [11.93, 10.439, 18.892], [9.567, 1.753, 18.891], [15.72, 11.21, 19.114], [13.398, 2.4, 18.956], [7.704, 1.027, 20.885], [11.444, 1.868, 20.841], [9.145, 3.557, 20.882], [15.237, 2.611, 20.977], [12.873, 4.29, 20.948], [10.531, 5.971, 20.77], [8.428, 7.656, 20.696], [16.788, 5.163, 20.984], [14.415, 6.79, 20.915], [12.114, 8.384, 20.786], [9.904, 9.999, 20.724], [16.039, 9.108, 20.831], [13.756, 10.714, 20.844], [17.159, 3.097, 22.73], [11.032, 3.907, 22.73], [8.734, 5.526, 22.73], [14.861, 4.717, 22.73], [12.563, 6.336, 22.73], [10.266, 7.956, 22.73], [7.968, 9.575, 22.73], [16.393, 7.146, 22.73], [14.095, 8.765, 22.73], [11.798, 10.385, 22.73], [9.5, 1.478, 22.73], [15.627, 11.194, 22.73], [13.329, 2.288, 22.73], [7.585, 1.073, 24.676], [11.414, 1.883, 24.676], [9.117, 3.502, 24.676], [15.244, 2.692, 24.676], [12.946, 4.312, 24.676], [10.648, 5.931, 24.676], [8.351, 7.551, 24.676], [16.776, 5.122, 24.676], [14.478, 6.741, 24.676], [12.18, 8.36, 24.676], [9.883, 9.98, 24.676], [16.01, 9.17, 24.676], [13.712, 10.79, 24.676]]}, "structure_relaxed_by_DFT": {"cell_angstrom": [[9.957, 0.0, 0.0], [0.0, 10.526, 0.0], [0.0, 0.0, 30.176]], "elements": ["N", "N", "N", "N", "Si", "Si", "Si", "Si", "Mg", "Mg", "Mg", "Mg", "N", "N", "N", "N", "N", "N", "N", "N", "Mg", "Mg", "Mg", "Mg", "Si", "Si", "Si", "Si", "N", "N", "N", "N", "N", "N", "N", "N", "Si", "Si", "Si", "Si", "Mg", "Mg", "Mg", "Mg", "N", "N", "N", "N", "N", "N", "N", "N", "Mg", "Mg", "Mg", "Mg", "Si", "Si", "Si", "Si", "N", "N", "N", "N", "N", "N", "N", "N", "Si", "Si", "Si", "Si", "Mg", "Mg", "Mg", "Mg", "N", "N", "N", "N", "N", "N", "N", "N", "Mg", "Mg", "Mg", "Mg", "Si", "Si", "Si", "Si", "N", "N", "N", "N", "N", "N", "N", "N", "Si", "Si", "Si", "Si", "Mg", "Mg", "Mg", "Mg", "N", "N", "N", "N", "N", "N", "N", "N", "Mg", "Mg", "Mg", "Mg", "Si", "Si", "Si", "Si", "N", "N", "N", "N", "Pd", "Pd", "Pd", "Pd", "Pd", "Pd", "Pd", "Pd", "Pd", "Pd", "Pd", "Pd", "Pd", "Pd", "Pd", "Pd", "Pd", "Pd", "Pd", "Pd", "Pd", "Pd", "Pd", "Pd", "Pd", "Pd", "Pd", "Pd", "Pd", "Pd", "Pd", "Pd", "Pd", "Pd", "Pd", "Pd", "Pd", "Pd", "Pd", "Pd", "Pd", "Pd", "Pd", "Pd", "Pd", "Pd", "Pd", "Pd", "Pd", "Pd", "Pd", "Pd"], "positions_angstrom": [[2.018, 3.154, 5.5], [2.018, 8.417, 5.5], [6.996, 3.154, 5.5], [6.996, 8.417, 5.5], [2.571, 4.611, 5.992], [2.571, 9.874, 5.992], [7.55, 4.611, 5.992], [7.55, 9.874, 5.992], [4.971, 3.083, 5.652], [4.971, 8.346, 5.652], [9.95, 3.083, 5.652], [9.95, 8.346, 5.652], [4.196, 4.98, 5.897], [4.196, 10.244, 5.897], [9.175, 4.98, 5.897], [9.175, 10.244, 5.897], [1.711, 0.272, 7.119], [1.711, 5.535, 7.119], [6.69, 0.272, 7.119], [6.69, 5.535, 7.119], [2.439, 2.146, 7.232], [2.439, 7.409, 7.232], [7.418, 2.146, 7.232], [7.418, 7.409, 7.232], [9.936, 0.374, 7.292], [9.936, 5.637, 7.292], [4.957, 0.374, 7.292], [4.957, 5.637, 7.292], [4.533, 2.058, 7.475], [4.533, 7.321, 7.475], [9.512, 2.058, 7.475], [9.512, 7.321, 7.475], [4.533, 4.689, 8.716], [4.533, 9.952, 8.716], [9.511, 4.689, 8.716], [9.511, 9.952, 8.716], [0.003, 2.996, 8.892], [0.003, 8.259, 8.892], [4.982, 2.996, 8.892], [4.982, 8.259, 8.892], [2.423, 4.809, 8.953], [2.423, 10.072, 8.953], [7.402, 4.809, 8.953], [7.402, 10.072, 8.953], [1.733, 2.875, 9.087], [1.733, 8.138, 9.087], [6.712, 2.875, 9.087], [6.712, 8.138, 9.087], [4.22, 2.374, 10.322], [4.22, 7.638, 10.322], [9.198, 2.374, 10.322], [9.198, 7.638, 10.322], [4.919, 0.445, 10.502], [4.919, 5.708, 10.502], [9.898, 0.445, 10.502], [9.898, 5.708, 10.502], [2.49, 2.261, 10.52], [2.49, 7.524, 10.52], [7.469, 2.261, 10.52], [7.469, 7.524, 10.52], [2.043, 0.573, 10.713], [2.043, 5.836, 10.713], [7.022, 0.573, 10.713], [7.022, 5.836, 10.713], [2.049, 3.202, 11.932], [2.055, 8.466, 11.938], [7.013, 3.206, 11.93], [7.018, 8.469, 11.938], [2.487, 4.889, 12.132], [2.488, 10.163, 12.117], [7.474, 4.887, 12.135], [7.471, 10.161, 12.124], [4.915, 3.088, 12.136], [4.917, 8.348, 12.144], [9.895, 3.06, 12.136], [9.897, 8.327, 12.132], [4.219, 5.024, 12.346], [4.218, 10.293, 12.31], [9.204, 4.981, 12.317], [9.199, 10.261, 12.293], [1.707, 0.284, 13.516], [1.72, 5.479, 13.57], [6.72, 0.284, 13.544], [6.739, 5.492, 13.588], [2.424, 2.195, 13.721], [2.463, 7.395, 13.694], [7.383, 2.228, 13.752], [7.404, 7.44, 13.735], [-0.026, 0.368, 13.721], [-0.019, 5.58, 13.763], [4.997, 0.407, 13.717], [5.017, 5.627, 13.768], [4.551, 2.095, 13.954], [4.568, 7.318, 13.971], [9.479, 2.05, 13.927], [9.496, 7.273, 13.907], [4.598, 4.709, 15.202], [4.541, 9.968, 15.082], [9.458, 4.648, 15.189], [9.455, 9.908, 15.081], [9.894, 2.953, 15.37], [9.966, 8.258, 15.258], [4.988, 3.012, 15.408], [5.006, 8.32, 15.349], [2.508, 4.756, 15.35], [2.461, 10.037, 15.232], [7.378, 4.828, 15.541], [7.364, 10.106, 15.396], [1.662, 2.915, 15.533], [1.728, 8.186, 15.433], [6.702, 2.863, 15.648], [6.729, 8.169, 15.571], [4.116, 2.327, 16.714], [4.15, 7.818, 16.769], [9.151, 2.092, 16.698], [9.313, 7.613, 16.718], [4.62, 0.323, 16.931], [4.797, 5.825, 16.995], [9.942, 0.127, 16.946], [10.078, 5.665, 16.936], [2.421, 2.138, 16.838], [2.438, 7.536, 16.858], [7.45, 2.055, 16.99], [7.597, 7.608, 16.971], [2.031, 0.489, 16.93], [2.182, 5.848, 16.978], [6.837, 0.44, 17.223], [7.088, 5.966, 17.297], [17.062, 3.078, 19.038], [11.037, 3.925, 18.894], [8.472, 5.318, 18.861], [14.863, 4.68, 19.236], [12.569, 6.217, 18.99], [10.493, 8.116, 18.541], [7.892, 9.514, 18.56], [16.301, 7.145, 18.982], [14.133, 8.771, 18.741], [11.947, 10.414, 18.869], [9.499, 1.784, 18.862], [15.731, 11.242, 19.086], [13.395, 2.448, 18.904], [7.689, 1.034, 20.85], [11.43, 1.86, 20.784], [9.14, 3.554, 20.863], [15.219, 2.625, 20.933], [12.875, 4.294, 20.896], [10.546, 5.981, 20.737], [8.427, 7.646, 20.667], [16.777, 5.161, 20.932], [14.412, 6.81, 20.864], [12.117, 8.391, 20.73], [9.884, 10.0, 20.673], [16.031, 9.12, 20.789], [13.747, 10.731, 20.802], [17.155, 3.098, 22.664], [11.027, 3.908, 22.664], [8.73, 5.528, 22.664], [14.857, 4.718, 22.664], [12.559, 6.337, 22.664], [10.262, 7.957, 22.664], [7.964, 9.576, 22.664], [16.389, 7.147, 22.664], [14.091, 8.766, 22.664], [11.793, 10.386, 22.664], [9.496, 1.479, 22.664], [15.623, 11.196, 22.664], [13.325, 2.289, 22.664], [7.581, 1.074, 24.61], [11.41, 1.884, 24.61], [9.112, 3.503, 24.61], [15.24, 2.694, 24.61], [12.942, 4.313, 24.61], [10.644, 5.932, 24.61], [8.347, 7.552, 24.61], [16.772, 5.123, 24.61], [14.474, 6.742, 24.61], [12.176, 8.362, 24.61], [9.878, 9.981, 24.61], [16.006, 9.171, 24.61], [13.708, 10.791, 24.61]]}, "run_times": ["search of a film's placings with PET-MAD (180 atoms): 194 s on 16 vCPUs (AMD EPYC).", "r²SCAN+rVV10 relaxation of a slab, 5 runs (52 to 180 atoms): 46 to 627 s each on 16 vCPUs (AMD EPYC, Intel Xeon).", "r²SCAN+rVV10 levels of a slab (180 atoms): 159 s on 16 vCPUs (AMD EPYC)."]}